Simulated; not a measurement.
{"formula": "RbAuH2", "space_group": "I4/mcm", "property": "electric field gradients and quadrupole couplings", "method": {"name": "r²SCAN", "program": "dft", "known_error": "These runs use's own PAW data, which differ from the ground state's."}, "notes": ["The gradients are for atoms at rest. Vzz is the tensor's principal value of largest size. A coupling is the size of eQVzz/h, for the isotope's tabulated quadrupole moment Q (Stone, IAEA, INDC(NDS)-0833, 2021).", "Spin–orbit coupling is left out, which can move the gradients at and beside Au. In our tests it moved some heavy elements' by next to nothing, and Bi's in Bi₂Se₃ by over half.", "Our tests had no ²H.", "The remaining notes are on the crystal's structure and ground state.", "The gap in r²SCAN is typically 20 to 30% too narrow, by our tests."], "caution": "The crystal's structure or ground state is in some doubt; see the notes after the results.", "structure": {"cell": {"a": 6.388, "c": 7.652}, "sites": [["Rb", "4a", 0, 0, 0.25], ["Au", "4d", 0, 0.5, 0], ["H", "8h", 0.1824, 0.6824, 0]], "relaxed_in": "r²SCAN", "starting_structure": "a calculated one, made by putting other elements into a structure from the Materials Project or the Crystallography Open Database and relaxing it with the learned potential PET-OMat"}, "values": {"sites": {"Rb": {"Vzz_1e21_V_per_m2": 1.87, "asymmetry": 0.0, "isotope": "87Rb", "quadrupole_coupling_size_MHz": 6.04, "highest_NQR_line_MHz": 3.02}, "Au": {"Vzz_1e21_V_per_m2": -96.2, "asymmetry": 0.05, "Vzz_axis": "at right angles to c (towards a neighbouring H)", "isotope": "197Au", "quadrupole_coupling_size_MHz": 1273, "highest_NQR_line_MHz": 637}, "H": {"Vzz_1e21_V_per_m2": 1.06, "asymmetry": 0.03, "isotope": "2H", "quadrupole_coupling_size_MHz": 0.073, "highest_NQR_line_MHz": 0.055}}}, "ground_state": {"method": "r²SCAN", "program": "dft", "energy_above_hull_meV_per_atom": 0, "magnetic_order": "none"}, "notes_on_the_results": {"notes": ["Among the atoms of Au, Vzz lies along 2 different directions.", "By Löwdin's projections in the DFT code, Au's d orbitals hold 9.74 electrons, and dxy + dx²−y² − (dxz + dyz)/2 − dz² is +0.23, with z along the axis of Vzz. These counts move charge from anions to cations, so they compare only between sites with like neighbours, and to about 0.03 electron. A positive imbalance makes Vzz more positive, but uneven p orbitals, which aren't counted, often outweigh it.", "The gradient at Au is less sure than the known error says. Those of linear gold(I) were 11 to 38% too small, and those of square-planar gold(III) up to 1.9 mm/s off, most of all where the measured one is near zero.", "The remaining notes are on the crystal's structure and ground state.", "Learned potentials relaxed some other structures of this formula and put them higher, and DFT didn't calculate them, so one may still be lower."]}, "run_times": {"this_property": ["r²SCAN single point with electric field gradients (8 atoms, 256 k-points): 30 s on 4 vCPUs (Intel Xeon).", "r²SCAN single point (8 atoms, 256 k-points): 10 s on 4 vCPUs (Intel Xeon).", "Together these used 2.7 vCPU-minutes."]}}